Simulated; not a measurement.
{"formula": "TiV2Mo3B4", "space_group": "Amm2", "property": "relaxed structure and formation energy", "method": {"name": "r²SCAN", "program": "dft", "known_error": "On alloys and other crystals with few anions or none in our tests, it missed measured formation enthalpies by 0.05 eV per atom and volumes by 1.5% on average. Its competing phases and elements may have used any of our builds. Put on one zero, their energies agreed within 0.13 meV per atom in nine of ten, but about one magnetic run in fifty ended in another state."}, "notes": ["A learned potential took the relaxation's first steps, and DFT finished it. No distortion of lower symmetry was looked for, except any that an order of spins or orbitals brings, so the crystal may be unstable against one.", "The hull is built from a list of measured and predicted phases of these elements, in the same method. Most of those were relaxed by a learned potential and then loosely by DFT, which in a few left the potential's cell as it was.", "In our tests the cohesive energies of 22 transition metals missed by 0.4 eV per atom on average, and a compound carries its elements' errors in proportion.", "The states at the Fermi level are averaged over about 0.1 eV.", "A label such as Mo1 counts that element's sites, in the structure's order.", "The formation energy is relative to ω-Ti (lower in r²SCAN than its usual form), bcc V, bcc Mo and α-rhombohedral B.", "Our list of phases has no other structure of this formula, so none was compared."], "structure": {"cell": {"a": 3.127, "b": 8.264, "c": 8.345}, "sites": [["Ti", "2a", 0, 0, 0], ["V", "4e", 0.5, 0.2498, 0.0719], ["Mo", "2a", 0, 0, 0.6419], ["Mo", "4d", 0, 0.1786, 0.3226], ["B", "2b", 0.5, 0, 0.2095], ["B", "2b", 0.5, 0, 0.4323], ["B", "4e", 0.5, 0.111, 0.8228]], "relaxed_in": "r²SCAN", "before_relaxation": {"source": "a calculated one, made by putting other elements into a structure from the Materials Project or the Crystallography Open Database and relaxing it with the learned potential PET-OMat", "space_group": "Amm2", "cell": {"a": 3.14, "b": 8.294, "c": 8.363}, "sites": [["Ti", "2a", 0, 0, 0], ["V", "4e", 0.5, 0.2496, 0.0724], ["Mo", "2a", 0, 0, 0.6426], ["Mo", "4d", 0, 0.1787, 0.3225], ["B", "2b", 0.5, 0, 0.2098], ["B", "2b", 0.5, 0, 0.4334], ["B", "4e", 0.5, 0.1115, 0.8222]]}}, "values": {"formation_energy_eV_per_atom": -0.71, "energy_above_hull_meV_per_atom": 2, "cohesive_energy_eV_per_atom": 6.28, "band_gap_eV": 0.0, "states_at_fermi_level_per_eV_per_atom": 0.29, "unenhanced_sommerfeld_coefficient_mJ_per_K2_per_mol_of_atoms": 0.68, "density_g_per_cm3": 7.41, "volume_Å3_per_atom": 10.78, "magnetic_order": "none", "dimensions_of_bonding": 3, "is_polar": true, "nearest_neighbours_Å": {"B–B": 1.83, "Mo–B": 2.34, "Ti–B": 2.34, "V–B": 2.36}, "neighbours": {"Ti": "6 B (4 at 2.34 and 2 at 2.35 Å), 4 V at 2.66 Å, 5 Mo (1 at 2.99, 2 at 3.04 and 2 at 3.07 Å) and 2 Ti at 3.13 Å", "V": "4 B (1 at 2.36, 2 at 2.37 and 1 at 2.39 Å), 6 Mo (2 at 2.66, 2 at 2.67 and 2 at 2.68 Å), 2 Ti at 2.66 Å and 2 V at 3.13 Å", "Mo1": "6 B (2 at 2.35 and 4 at 2.36 Å), 4 V at 2.66 Å, 1 Ti at 2.99 Å and 6 Mo (4 at 3.05 and 2 at 3.13 Å)", "Mo2": "6 B (4 at 2.34 and 2 at 2.35 Å), 4 V (2 at 2.67 and 2 at 2.68 Å), 5 Mo (1 at 2.95, 2 at 3.05 and 2 at 3.13 Å) and 2 Ti at 3.04 and 3.07 Å", "B1 and B3": "1 B at 1.83 to 1.86 Å, 2 Ti at 2.34 to 2.35 Å, 4 Mo at 2.34 to 2.36 Å and 2 V at 2.36 to 2.39 Å", "B2": "1 B at 1.86 Å, 6 Mo (4 at 2.34 and 2 at 2.35 Å) and 2 V at 2.37 Å"}, "lowest_mixture_of_other_formulas": [{"formula": "VB", "space_group": "Cmcm", "share_of_atoms": 0.4, "formation_energy_eV_per_atom": -0.917, "structure_is_from": "the Materials Project"}, {"formula": "TiMoB2", "space_group": "Amm2", "share_of_atoms": 0.4, "formation_energy_eV_per_atom": -0.862, "structure_is_from": "the Materials Project"}, {"formula": "Mo", "share_of_atoms": 0.2}], "energy_above_that_mixture_meV_per_atom": 2}, "notes_on_the_results": {"notes": ["No lower state came from starting with parallel or opposed spins.", "Its electrons could fill whole bands, but these overlap the next by at least 0.71 eV."]}, "run_times": {"relaxation_and_ground_state": ["r²SCAN single point, 7 runs (10 atoms): from 12 s (288 k-points, light settings) to 27 s (800 k-points) on 4 vCPUs (AMD EPYC), summing to 2.1 min.", "r²SCAN single point, 5 runs (spin-polarised, light settings): from 11 s (10 atoms, 288 k-points) to 18 s (20 atoms, 180 k-points) on 16 vCPUs (AMD EPYC), summing to 68 s.", "r²SCAN relaxation (10 atoms, 350 k-points, 5 steps): 12 s on 16 vCPUs (AMD EPYC).", "r²SCAN single point with band energies (10 atoms, 400 k-points, bands at 317 k-points): 10 s on 16 vCPUs (AMD EPYC).", "Together these used 32 vCPU-minutes."]}}